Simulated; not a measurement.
{"formula": "NbRuRhIr", "space_group": "Pmmm", "property": "orbital make-up of the electronic states", "method": {"name": "r²SCAN, with Löwdin's projections of the states", "program": "our DFT code", "known_error": "In our tests on 61 crystals, our DFT code and VASP agreed within 0.05 eV on a centre and 1 point on a share nine times in ten, but another choice of orbitals often changes a share by 10 to 60% of itself, and typically moves a centre by 0.1 eV, or by 0.3 for an early metal's d and 0.7 for a metal's p."}, "notes": ["Our DFT code projects the states on free atoms' orbitals, made orthogonal by Löwdin's method, and our own script averages over energy, so counts and shares are approximate.", "A shell's centre is the mean energy of the middle 80% of its filled states, over all its element's atoms, and its marks are the means around their 10% and 90% points. Its count includes its share of the bonds, so a formally empty shell has one too.", "Energies are from the Fermi level, and states are counted down to −12 eV, or −17 for Nb 4d. A shell may have gaps between its marks, so its centre is a mean and needn't be a level. Weight in a distant band can pull a mark far out, and the centre too.", "Densities of states are of both spins, and are converged to about 5%, except beside narrow peaks and in dips. Those at the Fermi level are averaged over about 0.1 eV, so beside a steep edge they take in its tail.", "The rest of the states lies in shells that aren't named, such as most elements' outer s, or in no orbital, as between the atoms. Most metals' empty p shells aren't projected on, so their neighbours' counts and shares take in part of that weight.", "These states are calculated without spin–orbit coupling, which would split Ir 5d."], "structure": {"cell": {"a": 3.871, "b": 3.864, "c": 3.898}, "sites": [["Nb", "1a", 0, 0, 0], ["Ru", "1f", 0.5, 0.5, 0], ["Rh", "1g", 0, 0.5, 0.5], ["Ir", "1d", 0.5, 0, 0.5]], "relaxed_in": "r²SCAN", "starting_structure": "a calculated one from the Alexandria database"}, "values": {"filled_shells": {"Nb 4d": {"electrons_per_atom": 4.1, "centre_eV": -3.15, "lower_mark_eV": -5.6, "upper_mark_eV": -0.7}, "Ru 4d": {"electrons_per_atom": 7.2, "centre_eV": -2.62, "lower_mark_eV": -5.2, "upper_mark_eV": -0.6}, "Rh 4d": {"electrons_per_atom": 8.2, "centre_eV": -3.06, "lower_mark_eV": -5.3, "upper_mark_eV": -0.9}, "Ir 5d": {"electrons_per_atom": 7.8, "centre_eV": -3.32, "lower_mark_eV": -5.4, "upper_mark_eV": -0.9}}, "states_at_the_fermi_level_per_eV_per_atom": 0.69, "mean_states_per_eV_per_atom_in_ranges_from_the_fermi_level": {"−1.5 to 0 eV": 1.1, "−0.3 to 0 eV": 0.83, "0 to 0.3 eV": 0.53, "0 to 1.5 eV": 0.52}, "shares_at_the_fermi_level_percent": {"Ru 4d": 38, "Ir 5d": 19, "Rh 4d": 19, "Nb 4d": 12, "the rest": 12}, "states_at_the_fermi_level_per_eV_per_atom_of_its_element": {"Nb 4d": 0.32, "Ru 4d": 1.05, "Rh 4d": 0.52, "Ir 5d": 0.53}}, "ground_state": {"method": "r²SCAN", "program": "our DFT code", "energy_above_hull_meV_per_atom": 3, "magnetic_order": "none"}, "notes_on_the_results": {"notes": ["Within 1.5 eV of the Fermi level the density of states, per eV and atom and averaged over about 0.1 eV, is highest (1.30) at −1.15 eV. Within 1.5 eV of the Fermi level it is lowest (0.40) at +0.55 eV."]}, "run_times": {"this_property": ["Our DFT code, r²SCAN single point with density of states (4 atoms, 9×9×9 k-mesh, 17×17×17 k-mesh for the density of states): 27 s on 4 vCPUs (AMD EPYC)."]}}